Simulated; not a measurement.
{"property": "core-level binding energies and their shifts (XPS)", "surface": "bare C54-TiSi₂(001)", "species": "C4F8 (octafluorocyclobutane), adsorbed whole. 1 of its F is bonded to 1 Ti of the surface.", "structure_from": "r²SCAN+rVV10 in our DFT code relaxed it, after a search with a learned potential. It's the lowest structure found in which the adsorbate stays whole, but the search also met a lower product of a reaction. In that functional it lies at -0.48 eV from the clean slab and the free adsorbate.", "series": ["Core levels after adsorption of the fluorocarbons on bare C54-TiSi₂(001), changing the carbon frame", "Core levels after adsorption of C4F8 on bare silicides and aluminides, changing the compound"], "slab": "The slab was cut from the bulk crystal, with 4 atomic layers. The lowest 2 are held at the bulk's places. Here its cell has 32 Ti, 64 Si, 8 F and 4 C in all, on 1.57 nm², which makes 0.64 of the added species per nm². This four-layer slab takes a slight (2×1) distortion, which is calculated and not a measured one. The clean face is metastable, as a rearranged form of a slab of 96 atoms lies about 1.1 eV lower in r²SCAN+rVV10.", "definition": "A binding energy is the energy that takes one electron out of that atom's core shell, with the other electrons relaxed and the nuclei held, as in the main line of an X-ray photoelectron spectrum (XPS). It counts from the Fermi level. For a shift from a gas, the clean face's work function is added. A shift is this line less the other, so that a positive one is a higher binding energy. Its initial-state part is the change in the depth of the shell's Kohn–Sham level without a hole, and its final-state part is the rest, which is negative where the hole is better screened. Satellites, multiplets and vibrations are left out.", "method": "Plane-wave PAW DFT in VASP 6.6.1, in r²SCAN, RPBE and PBEsol, all on that one structure, with a cutoff of 450 eV, real-space projectors, Gaussian smearing of 0.15 eV, a Γ-centred 3×3 mesh, and the Coulomb kernel cut off across the vacuum. The PAW files are Ti_sv, Si_GW, F and C. Each energy is the difference of two self-consistent total energies, with and without the hole (ΔSCF). The hole is spherical and has no spin, and the rest of the core is frozen. The runs have no spin. The electron goes to the Fermi level. Our own classical correction, for a charge and its mirror image with the calculated dipole, takes out the repulsion of the hole's periodic images. Charges are Bader's, from critic2, and count the hole's own. They're only a rough guide to a shift, since a hole makes its atom's basin swell, and the border between two atoms of one element moves easily. So a species' gain of Bader electrons overstates what the hole draws from the slab, most of all where its atom is bonded to the surface. A bond here is a distance within about 0.4 Å of the sum of two covalent radii.", "scale": "The calculation gives only differences, so each functional is made to match one measured line of each element, which no shift depends on: F 1s at 694.31 eV in HF gas (as given by Beach, 1985); C 1s at 290.84 eV in CH4 gas (as given by Wang and Chong, 2025); Ti 2p3/2 at 453.8 eV from the Fermi level in titanium (as given by the X-Ray Data Booklet); Si 2p3/2 at 107.1 eV in SiH4 gas (our estimate from the 107.3 eV that Ozaki et al., 2016 give for Si 2p, which we take for the doublet's centre).", "known_errors": "Our lab check was on faces of metals, clean and with atoms or small molecules. r²SCAN missed 19 measured shifts of the substrate's own top atoms by 0.07 eV on average, or 20% of their mean size (RPBE by 0.06 eV and PBEsol by 0.06 eV), and by 0.1 at most, and had the right sign in 15 of the 15 of 0.2 eV or more. It missed 34 binding energies by 0.20 eV on average, or 0.05% (RPBE by 0.26 eV and PBEsol by 0.27 eV), and by 0.7 at most. In a change of those from one species or surface to another it missed by 0.29 eV, or 23% of the changes' mean size. That met our own marks. It had no case like this one, with such a species on this sort of substrate, so these values' errors may be larger. The scale of Ti is set in a metallic crystal, and carries over to other materials less well. On such scales r²SCAN's binding energies of gases were off from measurements by -0.1 to +0.1 eV for Sn, -1.2 to -0.3 eV for Ti, -1.1 to -0.3 eV for Cr, +0.3 to +0.4 eV for Fe and +0.2 to +0.9 eV for Co (at most 0.3%), and no other element was tested. A distance between such a line and another element's has that error too, and shifts between like compounds should be surer. On the molecules by which we chose the PAW files, r²SCAN's shifts differed on average from those of all-electron PySCF, whose whole core relaxes, by 0.03 eV for F (3%; 8 molecules; 0.01 eV in the final-state part alone), 0.05 eV for C (1%; 10 molecules; 0.03 eV in the final-state part alone), 0.09 eV for Ti (3%; 3 molecules; 0.10 eV in the final-state part alone) and 0.18 eV for Si (7%; 6 molecules; 0.11 eV in the final-state part alone). In tests on Al, Cu or Ru, a line moved by 0.02 eV on average and 0.07 at most with the holes twice as far apart, at the same coverage (6 holes, in PBEsol); by 0.01 eV on average and 0.02 at most with a finer k-mesh (6 holes, in PBEsol); by 0.04 eV on average and 0.14 at most with a cutoff of 600 eV and exact projectors (6 holes, in r²SCAN). At the top of a tall species the holes' distance moved one by 0.11 eV. No thicker slab of a metal was tested. No shift of a surface species from a free molecule was checked against measurements, and such a one also has the error of the face's vacuum level. The lines are for this coverage, and include the field of the species in the other cells. In three PBEsol tests outside metals, a quarter of the coverage moved a line by 0.14 to 0.37 eV, or 14 to 27% of the species' change to the vacuum level. A line also depends on its structure: bonds 0.02 Å shorter moved one molecule's Hf 4f by 0.22 eV.", "substrate": {"about": "Its own lines are of a hole in a supercell of 108 atoms of the bulk crystal, at the slab's calculated lattice. The scales' crystals have lattices of their own, so even a pure metal's line can differ a little from the one that sets its scale.", "binding_energy_eV": {"Ti 2p3/2": {"r²SCAN": 453.35, "RPBE": 453.39, "PBEsol": 453.36}, "Si 2p3/2": {"r²SCAN": 98.97, "RPBE": 99.08, "PBEsol": 99.16}}, "clean_face's_work_function_eV": {"r²SCAN": 3.76, "RPBE": 3.66, "PBEsol": 3.84}, "work_function_with_the_species_in_r²SCAN_eV": 3.57}, "lines": [{"line": "F 1s", "atom": "F1", "which_is": "F in C4F8, bonded to C, and to Ti of the surface", "atoms_like_it_with_itself": 1, "bond_lengths_ang": {"C": [1.36], "surface Ti": [2.4]}, "height_over_the_clean_face's_outermost_heavy_atom_ang": 2.4, "binding_energy_eV": {"r²SCAN": 688.8, "RPBE": 688.5, "PBEsol": 688.53}, "shifts": [{"from": "free C4F8's F bonded to C", "eV": {"r²SCAN": -2.16, "RPBE": -2.33, "PBEsol": -2.31}, "initial-state_part_in_r²SCAN_eV": 0.91, "final-state_part_in_r²SCAN_eV": -3.07}], "in_r²SCAN": {"bader_charge_without_and_with_the_hole_e": [-0.69, -0.03], "species'_gain_of_bader_electrons_with_the_hole": 0.68, "correction_for_the_hole's_images_already_included_eV": 0.0}}, {"line": "C 1s", "atom": "C2", "which_is": "C in C4F8, bonded to 2 F and 2 C", "atoms_like_it_with_itself": 4, "bond_lengths_ang": {"F": [1.33, 1.34], "C": [1.57, 1.57]}, "height_over_the_clean_face's_outermost_heavy_atom_ang": 3.9, "binding_energy_eV": {"r²SCAN": 290.91, "RPBE": 290.54, "PBEsol": 290.55}, "shifts": [{"from": "free C4F8's C bonded to 2 F and 2 C", "eV": {"r²SCAN": -2.43, "RPBE": -2.54, "PBEsol": -2.58}, "initial-state_part_in_r²SCAN_eV": 0.39, "final-state_part_in_r²SCAN_eV": -2.82}], "in_r²SCAN": {"bader_charge_without_and_with_the_hole_e": [1.32, 0.29], "species'_gain_of_bader_electrons_with_the_hole": 0.87, "range_of_the_like_atoms'_initial-state_shifts_from_this_one_eV": [-0.08, 0.17], "correction_for_the_hole's_images_already_included_eV": 0.0}}, {"line": "F 1s", "atom": "F3", "which_is": "F in C4F8, bonded to C", "atoms_like_it_with_itself": 7, "bond_lengths_ang": {"C": [1.33]}, "height_over_the_clean_face's_outermost_heavy_atom_ang": 6.0, "doubt": "The hole draws much of an electron from the slab, although it lies over 4 Å above the surface. That state may be weak in a spectrum, whose main line would then lie higher.", "binding_energy_eV": {"r²SCAN": 688.98, "RPBE": 688.7, "PBEsol": 688.7}, "shifts": [{"from": "free C4F8's F bonded to C", "eV": {"r²SCAN": -1.98, "RPBE": -2.13, "PBEsol": -2.14}, "initial-state_part_in_r²SCAN_eV": 0.28, "final-state_part_in_r²SCAN_eV": -2.26}], "in_r²SCAN": {"bader_charge_without_and_with_the_hole_e": [-0.65, 0.0], "species'_gain_of_bader_electrons_with_the_hole": 0.87, "range_of_the_like_atoms'_initial-state_shifts_from_this_one_eV": [-0.02, 0.27], "correction_for_the_hole's_images_already_included_eV": -0.07}}, {"line": "Ti 2p3/2", "atom": "Ti4", "which_is": "surface Ti bonded to 8 Si, and to F of the species", "atoms_like_it_with_itself": 1, "bond_lengths_ang": {"Si": "2.53 to 2.89", "species F": [2.4]}, "height_over_the_clean_face's_outermost_heavy_atom_ang": 0.0, "binding_energy_eV": {"r²SCAN": 453.84, "RPBE": 453.84, "PBEsol": 453.82}, "shifts": [{"from": "the substrate's own line", "eV": {"r²SCAN": 0.49, "RPBE": 0.45, "PBEsol": 0.45}, "initial-state_part_in_r²SCAN_eV": 0.87, "final-state_part_in_r²SCAN_eV": -0.38}], "in_r²SCAN": {"bader_charge_without_and_with_the_hole_e": [1.25, 0.85], "correction_for_the_hole's_images_already_included_eV": 0.0}}], "agreement_of_the_functionals": {"shifts_whose_sign_they_agree_on": 4, "shifts_whose_sign_they_disagree_on": 0, "their_mean_span": "0.13 eV, or 7% of the shifts' mean size"}, "clean_face's_top_atoms'_binding_energies_in_r²SCAN_eV": ["Ti bonded to 8 Si, 0.1 Å deep: 453.74", "Ti bonded to 10 Si, 2.2 Å deep: 453.35", "Ti bonded to 10 Si, 2.1 Å deep: 453.68"], "structure": {"about": "In Å, with z along the outward normal. The atoms with lines are numbered, and the rest of the species and the slab's nearest atoms follow.", "cell_ang": [[12.547, 0.0, 0.0], [-1.763, 12.492, 0.0], [0.0, 0.0, 23.0]], "atoms": ["F1 0.00 0.00 0.00", "C2 -1.55 -1.23 1.51", "F3 -0.54 -1.98 3.63", "Ti4 -0.22 0.04 -2.39", "F -0.12 1.31 3.08", "C -0.10 0.14 2.45", "F 1.15 -0.32 2.36", "C -0.84 0.09 1.07", "F -1.68 1.11 0.91", "F -0.95 -2.32 1.01", "F -2.86 -1.29 1.31", "C -1.09 -0.95 2.99", "F -2.07 -0.41 3.72", "Si 0.19 -1.27 -4.52", "Si -0.74 1.35 -4.56", "Si -1.09 2.48 -2.44", "Si -2.13 -1.88 -2.37", "Si -2.98 0.48 -2.37", "Si 2.49 -0.66 -2.44", "Si 0.63 -2.65 -2.36", "Si 1.43 2.40 -2.44", "Ti 1.95 0.87 -4.48", "Ti -2.54 -0.69 -4.58"]}, "run_times": ["the ground state of a slab in VASP, in PBEsol and then RPBE and then r²SCAN (108 atoms): 3,216 s on 16 vCPUs (Intel Xeon).", "a core hole of a slab in VASP, in PBEsol and then RPBE and then r²SCAN, 4 runs (108 atoms): 2,663 to 5,939 s each on 16 vCPUs (AMD EPYC)."]}